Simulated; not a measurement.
{"material": "amorphous SiO₂/largely crystalline HfO₂ with an oxide layer of 75% Ti and 25% Ce", "family": "dipole layers between amorphous silica and largely crystalline hafnia", "design": {"dopant": "Ti", "codopant": "Ce", "share": 25}, "added_cations_1e14_per_cm2": {"Ce": 1.81, "Ti": 5.44}, "method": "Learned potentials made this structure. NEP89 quenched the two films, and PET-MAD relaxed them, and then, with every mass set to 25 u, melted the middle of the stack at 5000 K, held it at 3200 K for 4.5 ps, cooled it to 1400 K in 9 ps and then to 100 K, and relaxed it. r²SCAN at 500 eV (PAW, Γ point, dipole correction) then relaxed it for up to 12 steps, towards 0.12 eV/Å. Atoms tagged 0 stayed where the potentials put them, and those tagged 2 moved as one body. The undoped stacks' and crystalline oxides' values were calculated beforehand in the DFT code, with the same PAW files. A threshold shift is the vacuum step of a blank, which is the same stack with a layer of HfO₂, less this stack's.", "check_against_measurements": "This method missed its check: for six elements, differences between mean shifts were 0.32 V off, where 0.25 was allowed and predicting no change gives 0.44. That supports a large change's direction, and not its size. The other quantities are unchecked. No measured shift was compared for Ce. Measured with Ti alone, in other stacks: about +0.25 V for 1 nm of its oxide (Maeng et al., Applied Physics Letters 96, 082905, 2010).", "limits": "There is no silicon channel, gate metal or fixed charge, and the layer was put at the interface by hand. The potentials have no explicit long-range electrostatics. PET-MAD's energies favour large dipoles more than r²SCAN's do, so it probably exaggerates differences between layers. The slab's free faces can set its gap. The melt's height is fixed by an assumed volume for each oxide, which the added thickness mostly repeats.", "note": "This is one small glass. Its step scatters from glass to glass by 0.6 to 1.2 V, depending on the layer, so only the mean of many is a prediction. A state's shares are as the DFT code divides it among the atoms, and another division would give other shares.", "zero_of_the_shifts": "The blank only adds HfO₂ to HfO₂, which should shift nothing, yet its vacuum step lies 0.26 ± 0.05 V from that of the stack with no layer, for an unknown cause. So the zero of these shifts is unsure by about that much, and those from the blank were mostly more negative than the measured ones.", "threshold_shift_of_all_cells_V": {"mean": -0.278, "standard_error": 0.061, "cells": 122, "mean_from_the_stack_with_no_layer": -0.015}, "r2SCAN": {"vacuum_step_hafnia_less_silica_eV": -0.604, "slab_gap_eV": 1.244, "highest_filled_state_shares": {"Si": 0.0, "O": 0.95, "Hf": 0.05, "Ti": 0.0, "Ce": 0.0}, "lowest_empty_state_shares": {"Si": 0.0, "O": 0.03, "Hf": 0.0, "Ti": 0.0, "Ce": 0.96}, "threshold_shift_V": -1.417, "largest_force_left_eV_per_angstrom": 0.117, "dopants": {"Ce": {"effective_coordination_number": 4.07, "oxygen_bond_angstrom": 2.178, "share_of_its_oxygens_on_Si": 0.11, "share_of_its_oxygens_on_Hf": 0.44}, "Ti": {"effective_coordination_number": 4.21, "oxygen_bond_angstrom": 1.862, "share_of_its_oxygens_on_Si": 0.19, "share_of_its_oxygens_on_Hf": 0.62}}, "Si_O_Si_bridges": 45, "oxygens_on_one_Si": 6, "O_O_bonds": 0}, "structure_from_the_learned_potentials": {"cell_angstrom": [10.5, 10.5, 29.0], "elements": "Si O O Si O O Si O O O O O O O O O O O Si Si O Si O O O O Si Si O O Si O O Si Si O Si O Si Si O O O O Si Si O O O O O O O Si Si O O O Si Si Si O O Si O O O Si O O O Si O Hf Hf O Hf O O O Hf O O Hf O O O O O O Hf Hf Hf O O O O Hf O Hf Hf O O Hf Hf O O Hf O Hf Hf O Hf O Hf O Hf O O O O O Hf O O Hf O O O Hf O O O O O O O O O O O Hf O Hf O O Ti O O O O Ce Ti Ti O O Ti O O O O Ce Ti O Ti O O O", "tags": "110110010111001001101111011001000100010100000111100100100011011010001010111222122112212221121211222211121221122221121111221122121121211221221112111111111111111111111111", "positions_angstrom": [[3.338, 9.494, 11.098], [3.357, 6.699, 9.757], [6.627, 9.704, 5.41], [9.949, 1.169, 11.063], [7.098, 5.305, 13.031], [6.718, 4.893, 7.604], [4.509, 2.993, 8.317], [5.906, 2.869, 9.086], [7.6, 8.615, 7.701], [0.606, 1.372, 12.243], [5.259, 5.814, 11.326], [7.389, 9.639, 10.114], [5.556, 5.339, 5.266], [1.045, 4.351, 5.927], [4.339, 10.076, 9.951], [8.348, 3.036, 8.267], [1.243, 9.675, 5.54], [7.296, 4.482, 10.375], [0.673, 5.463, 11.831], [0.204, 8.68, 6.317], [4.13, 8.161, 11.601], [7.674, 9.859, 11.699], [4.379, 8.224, 14.252], [2.025, 9.307, 10.172], [4.457, 6.346, 7.386], [8.606, 0.692, 11.814], [4.7, 7.083, 10.557], [7.862, 9.688, 6.486], [9.864, 2.401, 6.23], [0.628, 5.007, 10.243], [4.021, 10.445, 8.426], [7.293, 3.114, 5.818], [2.915, 6.08, 5.293], [0.739, 3.446, 9.816], [3.371, 5.82, 8.449], [4.822, 3.277, 6.737], [7.117, 3.914, 8.847], [8.532, 8.522, 12.192], [1.555, 5.878, 6.183], [6.356, 4.687, 11.731], [3.652, 4.265, 8.866], [3.831, 10.454, 5.306], [1.917, 5.953, 7.764], [3.85, 1.557, 8.516], [6.113, 4.17, 6.265], [1.568, 2.744, 12.265], [5.708, 7.696, 9.455], [9.741, 6.236, 12.07], [6.345, 9.984, 12.556], [1.891, 1.73, 6.159], [5.171, 9.845, 7.444], [2.005, 2.884, 10.707], [8.015, 0.734, 6.975], [0.844, 2.901, 6.663], [9.177, 7.434, 11.136], [9.223, 9.119, 5.808], [2.683, 10.059, 7.591], [0.941, 3.118, 8.277], [0.563, 9.216, 9.509], [7.188, 8.286, 9.233], [2.395, 0.167, 6.104], [1.892, 6.336, 12.365], [8.109, 7.137, 9.953], [8.362, 2.306, 6.796], [10.336, 0.116, 9.903], [4.749, 7.971, 5.387], [0.517, 7.113, 5.925], [4.431, 6.442, 5.772], [10.442, 8.005, 10.348], [0.293, 8.938, 7.924], [9.934, 2.638, 10.391], [5.069, 9.499, 5.845], [8.019, 4.856, 18.841], [8.922, 0.021, 17.284], [0.754, 1.962, 19.509], [3.702, 9.105, 21.914], [4.82, 7.357, 22.203], [6.185, 0.354, 23.676], [4.169, 3.572, 17.291], [3.701, 5.61, 21.915], [4.817, 0.356, 22.2], [10.391, 7.32, 20.142], [5.502, 3.378, 12.243], [7.483, 9.099, 23.304], [3.702, 2.108, 21.913], [7.323, 7.509, 19.054], [8.953, 5.603, 21.915], [6.229, 2.1, 21.717], [8.627, 0.35, 23.726], [3.137, 10.279, 12.478], [8.204, 3.368, 17.577], [2.235, 9.104, 23.308], [6.375, 5.66, 19.643], [3.378, 3.858, 23.727], [4.944, 7.305, 20.042], [6.489, 2.435, 17.861], [8.627, 3.848, 23.725], [4.817, 3.858, 22.201], [8.632, 7.352, 23.732], [7.48, 2.099, 23.302], [5.979, 9.17, 19.372], [2.69, 2.351, 13.323], [10.433, 3.78, 19.998], [2.232, 2.106, 23.303], [3.726, 6.868, 18.274], [0.936, 3.856, 23.677], [8.954, 9.099, 21.914], [0.676, 9.112, 19.541], [4.33, 0.953, 17.35], [10.071, 7.351, 22.206], [10.067, 3.851, 22.202], [0.983, 9.094, 21.724], [7.482, 5.6, 23.304], [2.538, 5.578, 19.13], [1.696, 0.248, 13.937], [3.384, 7.358, 23.734], [3.012, 9.955, 17.38], [0.968, 7.308, 15.104], [10.258, 0.325, 20.176], [10.3, 5.979, 17.773], [6.231, 9.098, 21.72], [6.19, 7.352, 23.677], [4.558, 2.325, 19.016], [2.624, 2.456, 19.306], [6.186, 3.854, 23.675], [2.232, 5.606, 23.307], [7.088, 4.963, 16.146], [0.979, 2.1, 21.719], [5.432, 5.763, 17.908], [5.911, 1.289, 16.129], [6.23, 5.601, 21.719], [4.976, 0.386, 19.968], [0.98, 5.6, 21.721], [1.479, 0.26, 18.37], [2.204, 8.3, 18.47], [3.378, 0.357, 23.726], [8.952, 2.099, 21.911], [4.621, 1.114, 14.414], [0.941, 7.351, 23.682], [0.936, 0.356, 23.676], [9.383, 3.886, 15.966], [0.684, 5.573, 19.541], [7.195, 10.186, 18.073], [10.068, 0.35, 22.202], [6.214, 9.946, 15.37], [0.42, 1.432, 14.956], [8.076, 4.946, 14.556], [0.42, 9.354, 13.453], [5.758, 3.116, 15.175], [3.603, 6.248, 16.347], [5.177, 3.967, 20.042], [8.645, 6.991, 17.365], [9.396, 2.398, 14.918], [5.157, 9.844, 13.955], [8.876, 6.562, 14.841], [9.202, 9.111, 15.784], [10.024, 8.111, 14.489], [3.992, 4.64, 14.415], [4.658, 8.778, 17.906], [8.075, 1.478, 15.918], [9.72, 8.948, 18.23], [2.918, 6.766, 14.273], [4.932, 4.707, 16.276], [2.494, 9.88, 15.52], [4.545, 3.004, 13.755], [0.716, 4.053, 12.692], [8.638, 3.313, 13.633], [9.581, 1.89, 18.077]]}, "structure_after_r2SCAN": {"cell_angstrom": [10.5, 10.5, 29.0], "elements": "Si O O Si O O Si O O O O O O O O O O O Si Si O Si O O O O Si Si O O Si O O Si Si O Si O Si Si O O O O Si Si O O O O O O O Si Si O O O Si Si Si O O Si O O O Si O O O Si O Hf Hf O Hf O O O Hf O O Hf O O O O O O Hf Hf Hf O O O O Hf O Hf Hf O O Hf Hf O O Hf O Hf Hf O Hf O Hf O Hf O O O O O Hf O O Hf O O O Hf O O O O O O O O O O O Hf O Hf O O Ti O O O O Ce Ti Ti O O Ti O O O O Ce Ti O Ti O O O", "tags": "110110010111001001101111011001000100010100000111100100100011011010001010111222122112212221121211222211121221122221121111221122121121211221221112111111111111111111111111", "positions_angstrom": [[3.393, 9.485, 11.074], [3.39, 6.694, 9.757], [6.627, 9.704, 5.41], [10.024, 1.171, 11.057], [7.184, 5.339, 12.994], [6.718, 4.893, 7.604], [4.509, 2.993, 8.317], [5.903, 2.88, 9.094], [7.6, 8.615, 7.701], [0.695, 1.373, 12.221], [5.287, 5.796, 11.338], [7.461, 9.636, 10.093], [5.556, 5.339, 5.266], [1.045, 4.351, 5.927], [4.392, 10.067, 9.934], [8.348, 3.036, 8.267], [1.243, 9.675, 5.54], [7.339, 4.509, 10.351], [0.743, 5.464, 11.807], [0.204, 8.68, 6.317], [4.166, 8.149, 11.593], [7.756, 9.855, 11.673], [4.532, 8.188, 14.217], [2.085, 9.292, 10.14], [4.457, 6.346, 7.386], [8.691, 0.682, 11.814], [4.736, 7.064, 10.557], [7.862, 9.688, 6.486], [9.864, 2.401, 6.23], [0.701, 5.011, 10.225], [4.021, 10.445, 8.426], [7.293, 3.114, 5.818], [2.915, 6.08, 5.293], [0.783, 3.447, 9.815], [3.371, 5.82, 8.449], [4.822, 3.277, 6.737], [7.117, 3.914, 8.847], [8.603, 8.517, 12.168], [1.555, 5.878, 6.183], [6.427, 4.699, 11.717], [3.652, 4.265, 8.866], [3.831, 10.454, 5.306], [1.917, 5.953, 7.764], [3.85, 1.557, 8.516], [6.113, 4.17, 6.265], [1.667, 2.738, 12.234], [5.759, 7.675, 9.469], [9.794, 6.206, 12.039], [6.412, 9.992, 12.501], [1.891, 1.73, 6.159], [5.171, 9.845, 7.444], [2.066, 2.874, 10.671], [8.015, 0.734, 6.975], [0.844, 2.901, 6.663], [9.237, 7.421, 11.12], [9.223, 9.119, 5.808], [2.683, 10.059, 7.591], [0.941, 3.118, 8.277], [0.61, 9.21, 9.502], [7.232, 8.275, 9.236], [2.395, 0.167, 6.104], [1.944, 6.358, 12.338], [8.175, 7.13, 9.933], [8.362, 2.306, 6.796], [10.411, 0.124, 9.894], [4.749, 7.971, 5.387], [0.517, 7.113, 5.925], [4.431, 6.442, 5.772], [10.507, 7.998, 10.349], [0.293, 8.938, 7.924], [9.98, 2.644, 10.398], [5.069, 9.499, 5.845], [8.184, 4.893, 18.73], [9.128, 0.054, 17.241], [0.915, 1.962, 19.414], [3.888, 9.098, 21.808], [5.006, 7.35, 22.097], [6.371, 0.347, 23.569], [4.346, 3.587, 17.211], [3.887, 5.603, 21.808], [5.004, 0.348, 22.094], [10.568, 7.305, 20.025], [5.617, 3.359, 12.202], [7.669, 9.092, 23.198], [3.888, 2.101, 21.806], [7.499, 7.515, 18.957], [9.139, 5.596, 21.809], [6.415, 2.093, 21.611], [8.813, 0.342, 23.62], [3.215, 10.291, 12.436], [8.357, 3.386, 17.492], [2.421, 9.097, 23.202], [6.522, 5.655, 19.546], [3.564, 3.85, 23.621], [5.124, 7.302, 19.935], [6.659, 2.438, 17.778], [8.813, 3.841, 23.618], [5.003, 3.851, 22.094], [8.818, 7.344, 23.626], [7.666, 2.092, 23.195], [6.16, 9.18, 19.276], [2.8, 2.341, 13.276], [10.608, 3.781, 19.889], [2.418, 2.099, 23.197], [3.908, 6.903, 18.17], [1.122, 3.849, 23.57], [9.14, 9.092, 21.808], [0.842, 9.104, 19.443], [4.488, 0.978, 17.27], [10.257, 7.344, 22.1], [10.253, 3.844, 22.095], [1.169, 9.087, 21.617], [7.668, 5.593, 23.198], [2.735, 5.613, 19.042], [1.826, 0.26, 13.904], [3.57, 7.351, 23.628], [3.172, 9.986, 17.31], [1.124, 7.325, 15.101], [10.413, 0.315, 20.06], [10.502, 5.934, 17.668], [6.417, 9.09, 21.613], [6.376, 7.344, 23.571], [4.731, 2.313, 18.936], [2.794, 2.425, 19.198], [6.372, 3.847, 23.569], [2.418, 5.599, 23.2], [7.233, 4.951, 16.058], [1.165, 2.092, 21.613], [5.602, 5.789, 17.8], [6.073, 1.286, 16.053], [6.416, 5.594, 21.612], [5.136, 0.378, 19.866], [1.166, 5.593, 21.615], [1.578, 0.263, 18.227], [2.388, 8.331, 18.385], [3.564, 0.35, 23.619], [9.138, 2.092, 21.805], [4.734, 1.092, 14.383], [1.127, 7.344, 23.576], [1.122, 0.349, 23.57], [9.52, 3.888, 15.868], [0.887, 5.562, 19.455], [7.395, 10.199, 18.005], [10.254, 0.343, 22.095], [6.374, 9.932, 15.317], [0.551, 1.439, 14.919], [8.223, 4.965, 14.488], [0.584, 9.341, 13.394], [5.92, 3.101, 15.093], [3.751, 6.253, 16.259], [5.351, 3.973, 19.931], [8.852, 6.997, 17.333], [9.518, 2.4, 14.822], [5.276, 9.82, 13.935], [9.028, 6.579, 14.824], [9.398, 9.154, 15.722], [10.194, 8.129, 14.454], [4.115, 4.615, 14.346], [4.834, 8.807, 17.816], [8.236, 1.461, 15.848], [9.871, 8.919, 18.145], [3.047, 6.734, 14.226], [5.104, 4.713, 16.195], [2.669, 9.878, 15.452], [4.668, 2.976, 13.712], [0.828, 4.055, 12.668], [8.742, 3.33, 13.54], [9.735, 1.933, 17.999]]}, "run_times": ["melt and quench of 2 cells with the learned potential PET-MAD, 64 runs (168 atoms): 2,931 to 5,860 s each on 4 vCPUs (AMD EPYC).", "r²SCAN relaxation, 128 runs (168 atoms): 215 to 11,271 s each on 16 vCPUs (AMD EPYC, Intel Xeon).", "HSE06 single point, 4 runs (168 atoms): 455 to 694 s each on 16 vCPUs (AMD EPYC)."]}